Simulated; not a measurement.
{"formula": "BaCaMn2O5", "space_group": "P4/mmm", "property": "lattice thermal conductivity", "of": {"temperature_K": 300}, "method": {"name": "the phonons' Boltzmann equation with three-phonon, four-phonon and isotope scattering but none by spins, and wave-like tunnelling between branches, on forces from r²SCAN+U", "program": "The DFT code, phono3py 4.13 and FourPhonon 1.3, with our own scripts for the force constants", "known_error": "In our test of r²SCAN near 300 K on 44 crystals that are bonded in three dimensions, it lay typically 13% above single crystals' measured values and 50% above polycrystals', and one in ten was off by a factor of 2. None of those was a metal or a magnet, or held hydrogen."}, "notes": ["The crystal is taken as perfectly ordered, and any mixing of its elements on one kind of site, as in a solid solution, would usually lower the conductivity, and greatly if their masses differ widely.", "The conductivity is a mean over directions, for the perfect lattice as it is at 0 K, whether or not that survives to this temperature.", "The force constants were fitted to the forces in 46 randomly displaced supercells, with Born charges found by perturbation theory with PBEsol+U, on the crystal as relaxed in that, with a U of 3.9 eV on Mn.", "The forces are those of the antiferromagnetic state that was calculated, at 0 K. Heat that the spins carry is left out, and so is their scattering of phonons. That scattering would lower the lattice's part, above all where the spins are disordered. In our test at 300 K, MnF₂, MnO and MnTe, and NiO and Fe₂O₃ with a U, came out at 0.7 to 1.4 times their measured conductivities, but Cr₂O₃ at 3.4 times.", "The strongest bonds set the cubic forces' share, which says little of a loosely held atom.", "The carriers' medians are weighted by the heat that each mode carries, and that of the free path needn't be the product of the other two. These medians follow whichever modes still carry the heat, so more scattering can raise them.", "The carriers' speed along a direction is only its part that way, and the figures that name no direction are of the mean.", "Branches are counted from the lowest at each wavevector.", "The phonons' mesh has 1,183 wavevectors, and a listed mode's share of the heat is that of all its equivalent wavevectors together. The modes nearest Γ also stand for the longer waves that the mesh misses, so their shares, and those of the lowest frequencies, depend on the mesh.", "Tunnelling between branches is in the conductivity, and is left out of the shares of the heat and of the medians.", "An element's sites are numbered in the order in which the structure lists them.", "The heat capacity and the diffusivity too are the vibrations' alone.", "Wavevectors q are in the reciprocal axes of the conventional cell.", "The remaining notes are on the crystal's structure and ground state.", "In our tests on oxides, the gap in r²SCAN with a U missed measured ones by 0.5 eV on average, and was about as often too wide as too narrow.", "r²SCAN+U can choose the wrong magnetic order, or give one to a crystal that really has none."], "caution": "The crystal's structure or ground state is in some doubt; see the notes after the results.", "structure": {"cell": {"a": 3.833, "c": 7.633}, "sites": [["Ba", "1a", 0, 0, 0], ["Ca", "1b", 0, 0, 0.5], ["Mn", "2h", 0.5, 0.5, 0.267], ["O", "1c", 0.5, 0.5, 0], ["O", "4i", 0, 0.5, 0.3009]], "relaxed_in": "r²SCAN+U (U = 1.7 eV on Mn)", "starting_structure": "a calculated one from the Alexandria database"}, "values": {"conductivity_W_per_m_K": 8.7, "conductivity_by_axis_W_per_m_K": {"a": 11, "b": 11, "c": 5.1}, "isotopically_pure_conductivity_W_per_m_K": 8.8, "conductivity_in_100_nm_grains_W_per_m_K": 6.1, "conductivity_by_axis_within_one_100_nm_grain_W_per_m_K": {"a": 7.5, "b": 7.5, "c": 3.4}, "frequency_below_which_heat_is_carried_in_100_nm_grains_cm-1": {"50%": 155, "90%": 307}, "percent_of_heat_by_the_lowest_three_branches_in_100_nm_grains": 38, "lattice_thermal_diffusivity_mm2_per_s": 3.2, "isochoric_heat_capacity_MJ_per_m3_K": 2.7, "heat_carriers": {"median_free_path_nm": 20, "median_speed_km_per_s": 3.3, "median_lifetime_ps": 6.8, "percent_of_heat_capacity_that_carries_half_the_heat": 1.7}, "heat_carriers_along_the_best_direction": {"median_speed_km_per_s": 2.8, "median_lifetime_ps": 6.4, "percent_of_heat_capacity_that_carries_half_the_heat": 1.1}, "heat_carriers_along_the_worst_direction": {"median_speed_km_per_s": 2.2, "median_lifetime_ps": 10, "percent_of_heat_capacity_that_carries_half_the_heat": 0.45}, "frequency_below_which_heat_is_carried_cm-1": {"50%": 97, "90%": 282}, "percent_of_heat_by_frequency_cm-1": {"0 to 50": 27, "50 to 100": 25, "100 to 150": 10, "150 to 200": 15, "200 to 250": 8, "250 to 300": 7, "300 to 350": 4, "over 350": 4}, "percent_of_heat_by_branch": {"1": 12, "2": 21, "3": 21, "4": 6, "5": 7, "6": 6, "7 to 27": 26}, "modes_that_carry_the_most_heat": [{"branch": 2, "at": "q = (1/13, 0, 0)", "equivalent_wavevectors": 4, "frequency_cm-1": 34, "speed_km_per_s": 4.9, "lifetime_ps": 97, "percent_of_heat": 6.6}, {"branch": 3, "at": "q = (1/13, 0, 0)", "equivalent_wavevectors": 4, "frequency_cm-1": 48, "speed_km_per_s": 6.9, "lifetime_ps": 43, "percent_of_heat": 5.8}, {"branch": 3, "at": "q = (0, 0, 1/7)", "equivalent_wavevectors": 2, "frequency_cm-1": 36, "speed_km_per_s": 5.6, "lifetime_ps": 72, "percent_of_heat": 2.9}, {"branch": 3, "at": "q = (1/13, 0, 1/7)", "equivalent_wavevectors": 8, "frequency_cm-1": 57, "speed_km_per_s": 6.0, "lifetime_ps": 17, "percent_of_heat": 2.8}, {"branch": 1, "at": "q = (1/13, 0, 1/7)", "equivalent_wavevectors": 8, "frequency_cm-1": 35, "speed_km_per_s": 3.7, "lifetime_ps": 45, "percent_of_heat": 2.8}, {"branch": 2, "at": "q = (1/13, 0, 1/7)", "equivalent_wavevectors": 8, "frequency_cm-1": 39, "speed_km_per_s": 4.4, "lifetime_ps": 27, "percent_of_heat": 2.4}, {"branch": 3, "at": "q = (1/13, 1/13, 0)", "equivalent_wavevectors": 4, "frequency_cm-1": 74, "speed_km_per_s": 6.6, "lifetime_ps": 19, "percent_of_heat": 1.9}, {"branch": 3, "at": "q = (1/13, 1/13, 1/7)", "equivalent_wavevectors": 8, "frequency_cm-1": 77, "speed_km_per_s": 5.7, "lifetime_ps": 12, "percent_of_heat": 1.6}], "heat_capacity_weighted_anharmonic_linewidth_percent_of_frequency": 1.7, "cubic_forces_at_classical_thermal_displacements_percent_of_harmonic": 16, "four_phonon_percent_of_heat_carrying_phonons_scattering": 7, "tunnelling_percent_of_conductivity": 4}, "ground_state": {"method": "r²SCAN+U", "program": "dft", "energy_above_hull_meV_per_atom": 8, "magnetic_order": "antiferromagnetic"}, "notes_on_the_results": {"notes": ["The conductivity would be 8% higher without four-phonon scattering, and unchanged in the relaxation-time approximation.", "Our own correction for the longest sound waves, which phono3py's mesh samples poorly, gives 12% of the conductivity.", "The grains' walls are taken to scatter every phonon. The conductivity in grains includes 0.34 W/(m K) of tunnelling, which was calculated again with the walls' scattering added to the modes' widths. The values by axis within one grain include tunnelling.", "Tunnelling isn't calculated again for the mean values without four-phonon scattering and with one isotope of each element, but is held at 0.34 W/(m K).", "By the fitted force constants, the lowest optical mode at Γ is 122 cm⁻¹, moving the atoms mostly perpendicular to c, with 59% of its kinetic energy on Ba, 16% on Ca, 13% on Mn and 12% on O (12% on O2); and the lowest mode of the waves that double the cell, at Z, is 60 cm⁻¹, moving the atoms mostly perpendicular to c, with 68% of its kinetic energy on Ba, 19% on Mn and 13% on O. A mode can be low because its atoms are heavy, so these shares needn't show which atom is held most loosely.", "A separate calculation of its harmonic spectrum, by frozen waves, found no imaginary mode at its own wavevectors.", "The remaining notes are on the crystal's structure and ground state.", "In rougher runs, whose k-points may differ, another magnetic order lies only 2.9 meV per Mn above the one that is given, and has a gap in r²SCAN+U that is about 1.3 eV narrower."]}, "run_times": {"this_property": ["Drawing of randomly displaced supercells: 1 s on 4 vCPUs (AMD EPYC).", "r²SCAN+U single point, 50 runs (spin-polarised): from 21 s (54 atoms, 12 k-points) to 2.3 min (90 atoms, 9 k-points) on 16 vCPUs, summing to 38 min.", "PBEsol+U single point, 5 runs (18 atoms, spin-polarised): from 7 s (36 k-points, light settings) to 14 s (245 k-points) on 4 vCPUs, summing to 47 s.", "PBEsol+U search for the lowest filling of the orbitals, 2 runs (18 atoms, 18 k-points, spin-polarised, light settings): 5 to 7 s each on 4 vCPUs (Intel Xeon).", "PBEsol+U relaxation (18 atoms, 36 k-points, spin-polarised, 6 steps): 16 s on 4 vCPUs (Intel Xeon).", "PBEsol+U single point with band energies (18 atoms, 245 k-points, bands at 39 k-points, spin-polarised): 11 s on 16 vCPUs (AMD EPYC).", "PBEsol+U single point with band energies (18 atoms, 245 k-points, bands at 3 k-points, spin-polarised): 19 s on 4 vCPUs (Intel Xeon).", "PBEsol+U DFPT permittivity and Born charges with their ground state (18 atoms, 96 k-points, further k-points of its own for the field's response, spin-polarised): 26 s on 16 vCPUs (AMD EPYC).", "phono3py and FourPhonon, phonon Boltzmann transport with three-phonon scattering and randomly sampled four-phonon processes, after a fit of force constants to given forces (9 atoms, 1,183 three-phonon q-points): 2.7 min on 16 vCPUs (AMD EPYC).", "Together these used 11 vCPU-hours."]}}